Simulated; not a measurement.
{"formula": "Bi2O3", "space_group": "P2_1/c", "property": "sound speeds, the Debye temperature, and rough estimates of the thermal conductivity", "method": {"name": "Christoffel's equation for sound, starting from the crystal as relaxed in LDA", "program": "dft", "run_in": "LDA", "by_quantity": ["Debye temperature, longitudinal speed of sound, transverse speed of sound: LDA, from the elastic constants"], "in_general": "The elastic constants, from strained cells in the ground state's own method, give the speeds and the Debye temperature. Cahill's model gives the conductivity of a glass, and Slack's formula a rough one for the crystal, with no scattering calculated and the anharmonicity guessed from Poisson's ratio. In our test on 51 measured crystals, with r²SCAN's elastic constants, Slack's was typically off by a factor of 2.6, either way. The ground state's own program gives the stresses. Our own scripts fit the elastic constants to them, and apply the published formulas."}, "values": {"longitudinal_sound_speed_of_a_polycrystal_in_km/s": 3.56, "shear_sound_speed_of_a_polycrystal_in_km/s": 1.89, "Debye_mean_of_the_sound_speeds_in_km/s": 2.08, "highest_sound_speed_in_any_direction_in_km/s": 4.18, "lowest_sound_speed_in_any_direction_in_km/s": 1.4, "acoustic_impedance_of_a_polycrystal_in_MRayl": 35.1, "Debye_temperature_from_the_elastic_constants_in_K": 247, "least_lattice_thermal_conductivity_at_300_K_by_Cahill's_model_in_W/(m_K)": 0.62, "lattice_thermal_conductivity_at_300_K_by_Slack's_formula_in_W/(m_K)": 1.5}, "structure": {"cell": {"a": 5.81, "b": 7.962, "c": 7.329, "beta": 112.3}, "sites": [["Bi", "4e", 0.0201, 0.1896, 0.3677], ["Bi", "4e", 0.4588, 0.5459, 0.7243], ["O", "4e", 0.2285, 0.5331, 0.9862], ["O", "4e", 0.2648, 0.5506, 0.3767], ["O", "4e", 0.2767, 0.2045, 0.2071]], "relaxed_in": "LDA", "starting_structure": "a measured one from the Crystallography Open Database"}, "notes_on_the_results": {"notes": ["Sound, from the elastic constants by the DFT code's LDA: in a polycrystal 3.56 km/s lengthwise and 1.89 in shear, from a bulk modulus of 78.0 GPa, a shear modulus of 35.1 GPa and a density of 9.87 g/cm³. Its acoustic impedance is 35.1 MRayl.", "The three waves' speeds in km/s are 3.62, 2.25 and 1.92 along a; 3.09, 2.34 and 1.68 along b; 3.85, 1.91 and 1.68 along c. Over all directions they range from 1.40 to 4.18.", "Debye temperature: 247 K, from a mean speed of 2.08 km/s, which is over the single crystal's directions and weights the slowest waves most.", "Cahill's model gives 0.62 W/(m K) at 300 K for the conductivity that its lattice would have as a glass, which is roughly the least that it could have.", "Slack's formula gives 1.5 W/(m K) at 300 K, for 20 atoms in the primitive cell and a Grüneisen parameter of 1.80, which is only guessed from Poisson's ratio, 0.30. No scattering of phonons was calculated."]}, "run_times": {"this_calculation": ["LDA relaxation in a fixed cell for the elastic constants, 9 runs (20 atoms, 60 k-points): from 7 s (3 steps) to 57 s (7 steps) on 16 vCPUs, summing to 3.6 min."]}}